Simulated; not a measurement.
{"material": "amorphous SiO₂/largely crystalline HfO₂ with an oxide layer of 75% Y and 25% Mo", "family": "dipole layers between amorphous silica and largely crystalline hafnia", "design": {"dopant": "Y", "codopant": "Mo", "share": 25}, "added_cations_1e14_per_cm2": {"Mo": 1.81, "Y": 5.44}, "method": "Learned potentials made this structure. NEP89 quenched the two films, and PET-MAD relaxed them, and then, with every mass set to 25 u, melted the middle of the stack at 5000 K, held it at 3200 K for 4.5 ps, cooled it to 1400 K in 9 ps and then to 100 K, and relaxed it. r²SCAN at 500 eV (PAW, Γ point, dipole correction) then relaxed it for up to 12 steps, towards 0.12 eV/Å. Atoms tagged 0 stayed where the potentials put them, and those tagged 2 moved as one body. The undoped stacks' and crystalline oxides' values were calculated beforehand in the DFT code, with the same PAW files. A threshold shift is the vacuum step of a blank, which is the same stack with a layer of HfO₂, less this stack's.", "check_against_measurements": "This method missed its check: for six elements, differences between mean shifts were 0.32 V off, where 0.25 was allowed and predicting no change gives 0.44. That supports a large change's direction, and not its size. The other quantities are unchecked. No measured shift was compared for Mo. Measured with Y alone, in other stacks: −0.14 V for 0.1 nm of its oxide, and −0.22 V for 0.7 nm (Zheng et al., IEEE Transactions on Electron Devices, 2022).", "limits": "There is no silicon channel, gate metal or fixed charge, and the layer was put at the interface by hand. The potentials have no explicit long-range electrostatics. PET-MAD's energies favour large dipoles more than r²SCAN's do, so it probably exaggerates differences between layers. The slab's free faces can set its gap. The melt's height is fixed by an assumed volume for each oxide, which the added thickness mostly repeats.", "note": "This is one small glass. Its step scatters from glass to glass by 0.6 to 1.2 V, depending on the layer, so only the mean of many is a prediction. A state's shares are as the DFT code divides it among the atoms, and another division would give other shares.", "zero_of_the_shifts": "The blank only adds HfO₂ to HfO₂, which should shift nothing, yet its vacuum step lies 0.26 ± 0.05 V from that of the stack with no layer, for an unknown cause. So the zero of these shifts is unsure by about that much, and those from the blank were mostly more negative than the measured ones.", "threshold_shift_of_all_cells_V": {"mean": -0.419, "standard_error": 0.08, "cells": 128, "mean_from_the_stack_with_no_layer": -0.154}, "r2SCAN": {"vacuum_step_hafnia_less_silica_eV": -1.314, "slab_gap_eV": 2.441, "highest_filled_state_shares": {"Si": 0.0, "O": 0.95, "Hf": 0.04, "Y": 0.01, "Mo": 0.0}, "lowest_empty_state_shares": {"Si": 0.01, "O": 0.39, "Hf": 0.01, "Y": 0.01, "Mo": 0.58}, "threshold_shift_V": -0.194, "largest_force_left_eV_per_angstrom": 0.08, "dopants": {"Mo": {"effective_coordination_number": 4.02, "oxygen_bond_angstrom": 1.786, "share_of_its_oxygens_on_Si": 0.12, "share_of_its_oxygens_on_Hf": 0.12}, "Y": {"effective_coordination_number": 5.48, "oxygen_bond_angstrom": 2.281, "share_of_its_oxygens_on_Si": 0.3, "share_of_its_oxygens_on_Hf": 0.59}}, "Si_O_Si_bridges": 44, "oxygens_on_one_Si": 8, "O_O_bonds": 0}, "structure_from_the_learned_potentials": {"cell_angstrom": [10.5, 10.5, 30.0], "elements": "Si O O O O O O Si O Si O O Si O Si Si O O O O O O O Si O Si Si Si O Si O O Si O Si O O O Si Si O O O O O O Si Si O O O O O O Si Si O O O O O Si Si O O O O Si O Si O Si O Hf Hf O Hf Hf Hf O O Hf Hf O O Hf Hf O Hf O O O O O O O Hf O Hf Hf O O O Hf O O O O O O Hf O O Hf O O O Hf O O O Hf O O O Hf O Hf O O O O O O O Hf Hf O Hf Hf O O O O O O O O Y Mo O O O Y O O O Y O Mo Y O O O O Y Y", "tags": "00010101010100010110011010101001110000010110100111100011001011001011111012222121222122121121212221111221221122111111122222211221112121211221211111111111111111111111111", "positions_angstrom": [[4.192, 7.309, 6.389], [10.113, 2.678, 7.065], [5.676, 0.878, 5.267], [4.212, 4.463, 12.308], [7.445, 2.252, 6.772], [3.805, 7.002, 12.376], [2.158, 2.069, 6.543], [2.878, 7.379, 13.645], [2.629, 6.923, 6.161], [1.252, 2.25, 13.574], [1.363, 6.406, 8.489], [2.426, 5.428, 10.693], [7.486, 5.762, 8.723], [6.693, 7.176, 8.61], [5.198, 10.013, 6.086], [8.378, 0.267, 9.938], [8.448, 8.192, 6.522], [7.738, 5.517, 10.305], [9.282, 6.425, 12.475], [10.499, 6.681, 6.122], [5.989, 3.708, 5.399], [3.388, 2.746, 10.602], [0.548, 7.217, 10.773], [3.377, 1.341, 7.339], [10.421, 8.849, 12.733], [1.363, 6.176, 6.861], [9.949, 10.348, 12.479], [5.959, 2.256, 6.149], [1.122, 2.457, 15.163], [1.162, 3.162, 7.225], [6.44, 9.789, 7.107], [8.865, 2.848, 11.626], [1.043, 5.878, 10.003], [9.65, 0.08, 10.925], [8.837, 1.728, 7.369], [5.156, 6.067, 6.029], [8.263, 9.516, 8.925], [6.666, 4.734, 7.769], [5.213, 7.354, 9.227], [10.359, 3.306, 11.315], [4.788, 8.552, 5.483], [5.264, 2.02, 12.248], [4.845, 6.049, 10.134], [4.737, 2.256, 7.249], [7.073, 10.487, 10.88], [1.644, 3.34, 8.78], [6.424, 5.077, 6.175], [6.266, 9.112, 11.426], [8.547, 0.006, 13.356], [2.874, 2.153, 13.15], [0.595, 3.521, 12.805], [8.926, 6.031, 8.04], [8.643, 1.626, 8.977], [3.774, 10.405, 6.755], [3.947, 2.89, 12.076], [7.772, 6.216, 11.823], [4.245, 7.67, 7.986], [7.83, 5.786, 5.674], [5.244, 8.648, 10.22], [1.404, 4.589, 6.538], [1.361, 6.832, 13.306], [0.13, 7.306, 12.338], [8.938, 6.659, 6.529], [8.978, 0.225, 6.757], [0.545, 0.841, 13.151], [2.813, 1.052, 8.836], [0.022, 4.649, 10.388], [2.143, 2.204, 9.779], [0.837, 2.079, 10.72], [3.836, 5.746, 11.368], [7.186, 7.754, 11.7], [8.029, 9.513, 7.315], [7.133, 0.421, 16.289], [9.555, 1.618, 24.307], [4.307, 9.452, 23.206], [0.808, 8.012, 24.73], [6.056, 1.616, 24.307], [9.573, 0.397, 20.597], [9.555, 6.868, 24.306], [5.773, 7.092, 18.856], [2.557, 8.335, 22.913], [7.805, 9.454, 23.209], [2.557, 6.864, 24.303], [1.214, 9.144, 16.698], [0.803, 5.572, 24.672], [0.806, 4.201, 23.204], [7.705, 3.432, 19.248], [7.801, 5.574, 24.679], [2.557, 0.561, 20.579], [0.783, 6.851, 20.136], [7.807, 2.766, 24.733], [4.232, 4.457, 21.045], [6.056, 3.087, 22.918], [4.297, 9.732, 21.086], [7.807, 8.016, 24.733], [4.306, 8.013, 24.732], [7.805, 4.204, 23.207], [0.831, 4.497, 21.124], [4.434, 8.592, 19.313], [6.16, 0.551, 20.484], [0.804, 9.682, 21.061], [2.556, 3.084, 22.912], [4.304, 2.763, 24.731], [6.048, 2.358, 16.681], [7.801, 0.325, 24.681], [9.544, 0.365, 22.722], [8.506, 2.213, 14.72], [2.57, 4.608, 19.07], [0.809, 2.763, 24.731], [2.552, 0.36, 22.721], [2.525, 5.831, 20.693], [6.005, 4.601, 19.152], [2.91, 8.994, 13.959], [0.932, 3.316, 19.384], [2.566, 2.009, 18.866], [9.507, 5.826, 15.67], [9.542, 4.43, 19.16], [0.807, 9.451, 23.205], [9.555, 8.339, 22.918], [6.051, 0.364, 22.721], [0.803, 0.322, 24.674], [4.306, 4.202, 23.204], [2.553, 5.61, 22.72], [3.598, 7.672, 17.636], [0.724, 1.776, 20.646], [6.056, 6.865, 24.306], [6.05, 5.613, 22.72], [6.122, 6.053, 20.575], [6.867, 6.631, 16.301], [5.841, 9.889, 18.975], [4.307, 0.322, 24.677], [7.92, 6.944, 20.576], [6.057, 8.338, 22.918], [4.327, 1.717, 20.698], [9.544, 5.614, 22.72], [4.278, 3.235, 19.342], [9.513, 5.842, 20.654], [9.556, 3.089, 22.918], [2.556, 1.615, 24.304], [2.962, 8.755, 16.047], [4.306, 5.571, 24.676], [7.823, 9.866, 21.086], [7.718, 3.372, 17.116], [8.046, 1.768, 20.255], [7.756, 4.456, 21.06], [7.08, 5.124, 12.781], [3.399, 6.857, 15.116], [8.6, 8.736, 15.37], [7.141, 3.0, 12.928], [8.549, 7.204, 16.284], [0.245, 2.715, 17.628], [9.976, 0.486, 16.055], [5.731, 2.138, 14.772], [0.65, 8.647, 18.799], [4.62, 3.674, 17.18], [2.638, 9.766, 19.022], [10.133, 10.478, 18.765], [4.44, 0.482, 13.874], [4.108, 7.055, 20.698], [8.516, 0.391, 15.191], [1.532, 0.966, 17.031], [3.532, 0.176, 16.013], [5.553, 9.59, 12.776], [5.995, 2.055, 18.802], [9.209, 7.513, 17.876], [9.737, 3.592, 15.986], [4.952, 5.964, 17.175]]}, "structure_after_r2SCAN": {"cell_angstrom": [10.5, 10.5, 30.0], "elements": "Si O O O O O O Si O Si O O Si O Si Si O O O O O O O Si O Si Si Si O Si O O Si O Si O O O Si Si O O O O O O Si Si O O O O O O Si Si O O O O O Si Si O O O O Si O Si O Si O Hf Hf O Hf Hf Hf O O Hf Hf O O Hf Hf O Hf O O O O O O O Hf O Hf Hf O O O Hf O O O O O O Hf O O Hf O O O Hf O O O Hf O O O Hf O Hf O O O O O O O Hf Hf O Hf Hf O O O O O O O O Y Mo O O O Y O O O Y O Mo Y O O O O Y Y", "tags": "00010101010100010110011010101001110000010110100111100011001011001011111012222121222122121121212221111221221122111111122222211221112121211221211111111111111111111111111", "positions_angstrom": [[4.192, 7.309, 6.389], [10.113, 2.678, 7.065], [5.676, 0.878, 5.267], [4.324, 4.473, 12.267], [7.445, 2.252, 6.772], [3.891, 7.02, 12.392], [2.158, 2.069, 6.543], [2.966, 7.506, 13.626], [2.629, 6.923, 6.161], [1.346, 2.316, 13.508], [1.363, 6.406, 8.489], [2.455, 5.448, 10.739], [7.486, 5.762, 8.723], [6.693, 7.176, 8.61], [5.198, 10.013, 6.086], [8.397, 0.274, 9.93], [8.448, 8.192, 6.522], [7.756, 5.547, 10.313], [9.369, 6.497, 12.437], [10.499, 6.681, 6.122], [5.989, 3.708, 5.399], [3.432, 2.793, 10.54], [0.648, 7.288, 10.775], [3.377, 1.341, 7.339], [10.46, 8.924, 12.741], [1.363, 6.176, 6.861], [9.992, 10.424, 12.476], [5.959, 2.256, 6.149], [1.26, 2.608, 15.078], [1.162, 3.162, 7.225], [6.44, 9.789, 7.107], [8.913, 2.927, 11.6], [1.092, 5.924, 10.017], [9.674, 0.111, 10.917], [8.837, 1.728, 7.369], [5.156, 6.067, 6.029], [8.263, 9.516, 8.925], [6.666, 4.734, 7.769], [5.213, 7.354, 9.227], [10.407, 3.363, 11.291], [4.788, 8.552, 5.483], [5.335, 2.037, 12.162], [4.859, 6.045, 10.118], [4.737, 2.256, 7.249], [7.084, 10.526, 10.855], [1.644, 3.34, 8.78], [6.424, 5.077, 6.175], [6.302, 9.151, 11.406], [8.613, 0.148, 13.359], [2.953, 2.187, 13.069], [0.666, 3.593, 12.762], [8.926, 6.031, 8.04], [8.643, 1.626, 8.977], [3.774, 10.405, 6.755], [4.021, 2.912, 12.0], [7.848, 6.311, 11.801], [4.245, 7.67, 7.986], [7.83, 5.786, 5.674], [5.262, 8.648, 10.228], [1.404, 4.589, 6.538], [1.445, 6.937, 13.315], [0.213, 7.392, 12.333], [8.938, 6.659, 6.529], [8.978, 0.225, 6.757], [0.61, 0.912, 13.132], [2.813, 1.052, 8.836], [0.056, 4.706, 10.369], [2.168, 2.216, 9.769], [0.877, 2.11, 10.731], [3.881, 5.77, 11.378], [7.283, 7.841, 11.655], [8.029, 9.513, 7.315], [7.154, 0.753, 16.161], [9.7, 2.255, 24.148], [4.452, 10.088, 23.047], [0.953, 8.649, 24.571], [6.201, 2.253, 24.148], [9.718, 1.032, 20.451], [9.7, 7.504, 24.147], [5.926, 7.705, 18.715], [2.702, 8.972, 22.754], [7.95, 10.091, 23.05], [2.701, 7.501, 24.144], [1.241, 9.528, 16.637], [0.948, 6.209, 24.513], [0.951, 4.838, 23.045], [7.852, 4.022, 19.071], [7.946, 6.211, 24.52], [2.703, 1.161, 20.428], [0.948, 7.444, 20.094], [7.952, 3.403, 24.574], [4.397, 5.06, 20.882], [6.201, 3.724, 22.759], [4.447, 10.336, 20.915], [7.952, 8.653, 24.574], [4.45, 8.65, 24.573], [7.949, 4.841, 23.048], [0.991, 5.08, 20.951], [4.563, 9.178, 19.146], [6.303, 1.133, 20.326], [0.953, 10.301, 20.918], [2.701, 3.721, 22.753], [4.449, 3.4, 24.572], [6.201, 2.784, 16.565], [7.946, 0.962, 24.523], [9.689, 1.002, 22.563], [8.577, 2.474, 14.573], [2.748, 5.191, 18.888], [0.953, 3.4, 24.572], [2.696, 0.997, 22.562], [2.689, 6.41, 20.537], [6.145, 5.201, 18.95], [2.962, 9.137, 13.839], [1.092, 3.906, 19.201], [2.726, 2.572, 18.74], [9.758, 6.168, 15.637], [9.692, 4.973, 19.008], [0.951, 10.088, 23.046], [9.7, 8.976, 22.759], [6.196, 1.001, 22.562], [0.948, 0.959, 24.515], [4.451, 4.839, 23.046], [2.698, 6.247, 22.561], [3.696, 8.143, 17.546], [0.868, 2.39, 20.483], [6.201, 7.502, 24.147], [6.195, 6.25, 22.561], [6.275, 6.646, 20.416], [7.146, 6.923, 16.355], [5.95, 10.502, 18.797], [4.451, 0.959, 24.518], [8.066, 7.54, 20.471], [6.202, 8.974, 22.759], [4.474, 2.322, 20.574], [9.688, 6.251, 22.562], [4.429, 3.8, 19.198], [9.653, 6.427, 20.476], [9.7, 3.726, 22.759], [2.701, 2.252, 24.145], [2.942, 9.058, 15.927], [4.45, 6.208, 24.517], [7.968, 10.486, 20.924], [7.891, 3.782, 16.946], [8.216, 2.39, 20.1], [7.877, 5.061, 20.88], [7.137, 5.283, 12.806], [3.499, 7.08, 15.12], [8.831, 9.061, 15.468], [7.149, 3.163, 12.844], [8.812, 7.511, 16.338], [0.421, 3.236, 17.467], [9.995, 0.933, 16.104], [5.795, 2.438, 14.682], [0.767, 9.187, 18.771], [4.808, 4.134, 17.026], [2.749, 10.352, 18.864], [10.302, 11.052, 18.638], [4.612, 0.619, 13.85], [4.242, 7.662, 20.546], [8.604, 0.69, 15.159], [1.617, 1.35, 16.999], [3.593, 0.423, 15.89], [5.624, 9.626, 12.775], [6.156, 2.621, 18.696], [9.48, 7.77, 17.953], [9.897, 3.895, 15.76], [5.088, 6.443, 17.07]]}, "run_times": ["melt and quench of 2 cells with the learned potential PET-MAD, 64 runs (167 atoms): 3,238 to 5,527 s each on 4 vCPUs (AMD EPYC, Intel Xeon).", "r²SCAN relaxation, 128 runs (167 atoms): 131 to 953 s each on 16 vCPUs (AMD EPYC, Intel Xeon).", "HSE06 single point, 4 runs (167 atoms): 482 to 805 s each on 16 vCPUs (AMD EPYC, Intel Xeon)."]}